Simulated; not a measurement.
{"formula": "FePoBr6", "space_group": "P-1", "property": "refractive index and optical absorption", "method": {"name": "r²SCAN+U+rVV10 by independent particles, moved to HSE06's gap, without excitons, local fields, phonons or spin–orbit coupling", "program": "dft", "known_error": "In our test on PbTe, whose gap spin–orbit coupling nearly closes, this method falsely made it a solar cell of 28% efficiency."}, "notes": ["In a magnet one shift for all transitions is crude, and those within an ion's own shell, which colour many such crystals, are missing. Local fields would lower the index and the absorption most for light polarised perpendicular to its chains. If p, d or f levels of Po form a band edge, spin–orbit coupling mixes them, which can brighten a weak or forbidden transition, though not one that parity forbids, and can shrink the spread between polarisations.", "The onsets share the error of HSE06's gap. In our tests on 44 magnetic insulators of 3d metals, HSE06 missed the measured gap, mostly an edge of absorption, by 0.7 eV on average, and was usually too wide.", "The remaining notes are on the crystal's structure and ground state.", "The crystal's structure is within 0.1 Å of space group C2/m.", "Nearly all the compounds of Po from which the hull is built are copies of like elements' compounds, so a missing competing phase is likelier than usual.", "Without spin–orbit coupling, the gap in r²SCAN+U+rVV10 of a compound of Pb, Bi or Po can be far wider than the real one, as it is in PbTe and Bi₂Te₃.", "With spin–orbit coupling a gap in r²SCAN+U+rVV10 is usually too narrow, so it needn't be nearer the real one than the gap without.", "r²SCAN+U+rVV10 can choose the wrong magnetic order, or give one to a crystal that really has none.", "With a U, an order of the d orbitals can distort a crystal far more than it really does."], "caution": "Some of these results are doubtful; see the notes after them.", "values": {"refractive_index_at_long_wavelengths": 2.28, "electronic_permittivity": 5.22, "refractive_index_at_589_nm": 2.47, "refractive_index_at_589_nm_by_polarisation": {"at 4° from a": 2.4, "nearly perpendicular to the ac plane": 2.41, "nearly perpendicular to the ab plane": 2.58}, "birefringence_at_long_wavelengths": 0.164, "birefringence_at_589_nm": 0.18, "abbe_number": 8.1, "onset_of_direct_absorption_at_1_per_μm_eV": 2.97, "onset_above_band_gap_eV": 0.21, "onset_of_direct_absorption_at_10_per_μm_eV": 3.23, "direct_absorption_at_589_nm_per_μm": 0, "efficiency_of_an_ideal_solar_cell_0.5_μm_thick_by_direct_absorption_percent": 4.6}, "structure": {"cell": {"a": 6.647, "b": 6.65, "c": 6.681, "alpha": 89.78, "beta": 88.95, "gamma": 60.04}, "sites": [["Fe", "1a", 0, 0, 0], ["Po", "1b", 0, 0, 0.5], ["Br", "2i", 0.0003, 0.3226, 0.2367], ["Br", "2i", 0.3224, 0.6785, 0.2309], ["Br", "2i", 0.3223, 0.9995, 0.759]], "relaxed_in": "r²SCAN+U+rVV10 (U = 2.5 eV on Fe)", "starting_structure": "a guess, made by putting other elements into another crystal's structure, with its cell estimated from like compounds, by learned potentials and a fit to DFT's volumes"}, "ground_state": {"method": "r²SCAN+U+rVV10", "program": "dft", "energy_above_hull_meV_per_atom": 39, "magnetic_order": "antiferromagnetic"}, "notes_on_the_results": {"notes": ["Spin–orbit coupling takes much of r²SCAN+U+rVV10's gap, so this spectrum, which lacks it, may be far from the real one.", "Every transition is moved up by 0.37 eV, which makes the least direct gap 2.96 eV, as in HSE06. The band gap in HSE06 is 2.76 eV, and without phonons nothing is absorbed between the two.", "The transition across r²SCAN+U+rVV10's least direct gap is weak: its Kane energy 2|p|²/m is 0.35 eV, as a mean over polarisations. The first transition at that point whose mean Kane energy is 1 eV or more lies 0.46 eV higher.", "Some polarisation reaches 1 per μm at 2.96 eV, and at 3.14 eV all of them do, a spread of 0.19 eV. The first polarisation lies at 55° from a and the last at 15° from c, 85° apart.", "Up to 10 eV, the mean ε₂, smoothed by 0.1 eV, has a peak of 12 at 4.6 eV.", "Sunlight (AM1.5G) offers 3.5 mA/cm² above the band gap of 2.76 eV, of which a film 500 nm thick on a mirror, with no reflection at its front, absorbs 2.0 by direct transitions. With only the radiative loss of a perfect absorber with that gap, a film's efficiency would be 4.6%.", "Spin–orbit coupling, which is left out, narrows the band gap by an estimated 1.07 eV, and may move the onsets by as much. The absorption at 589 nm could then be much stronger. The Abbe number would be lower, with the edge so near to blue light. A solar cell's efficiency could be far from this one.", "The remaining notes are on the crystal's structure and ground state.", "The crystal's relaxation began in space group C2/m with 8 atoms in the primitive cell, and didn't keep that symmetry."]}, "run_times": {"this_property": ["HSE06 single point with band energies, 2 runs (16 atoms, 18 k-points, bands at 7 k-points, spin-polarised): 2.2 to 2.5 min each on 32 vCPUs.", "PBEsol+U single point, 2 runs (16 atoms, 9 k-points, spin-polarised): 13 to 55 s each on 4 vCPUs.", "PBEsol+U search for the lowest filling of the orbitals (16 atoms, 9 k-points, spin-polarised, light settings): 29 s on 4 vCPUs (Intel Xeon).", "r²SCAN+U+rVV10 single point with independent-particle optics, 2 runs (16 atoms, 90 k-points, spin-polarised): 1.7 min (1 k-point for the optics, 47 empty bands) and 43 min (99 empty bands, k·p interpolation between the k-points) on 16 vCPUs.", "Together these used 15 vCPU-hours."]}}